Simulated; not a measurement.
{"formula": "MgCo2P", "space_group": "Pnma", "property": "altermagnetism and spin splitting", "method": {"name": "r²SCAN", "program": "dft", "known_error": "Its classing of a given order agreed with a second analysis for all 137 antiferromagnets in our tests, so it is as sure as the calculated order and structure."}, "notes": ["In the calculated order, spins are parallel out to 2.51 Å, and opposed in all of the Co–Co pairs at 2.58 Å and in half at 2.74 Å. The real crystal's pattern can be another.", "The remaining notes are on the crystal's structure and ground state.", "r²SCAN puts the magnetic metals Cr, Fe and Co too low in energy beside many of their compounds, so one that has been made can seem unstable, most of all where that element is among its competing phases.", "r²SCAN can give a metal moments that are too large, or that the real one lacks, and can choose the wrong order."], "caution": "Some of these results are doubtful; see the notes after them.", "structure": {"cell": {"a": 6.249, "b": 6.462, "c": 4.945}, "sites": [["Mg", "4c", 0.0094, 0.25, 0.1135], ["Co", "8d", 0.1705, 0.0503, 0.6159], ["P", "4c", 0.3752, 0.25, 0.8911]], "relaxed_in": "r²SCAN", "starting_structure": "a calculated one from the Alexandria database"}, "values": {"is_altermagnet": false, "largest_spin_moment_within_a_sphere_μB": 1.13, "best_other_order_less_best_altermagnet_meV_per_magnetic_atom": -2.3}, "ground_state": {"method": "r²SCAN", "program": "dft", "energy_above_hull_meV_per_atom": 138, "magnetic_order": "antiferromagnetic"}, "notes_on_the_results": {"notes": ["It isn't an altermagnet, since a translation takes one spin's atoms to the other's, which makes the two spins' bands the same at every k-point. Of the orders that were searched, the best altermagnet lies within 4 meV per Co of it, which is too close to rank. That compares the best order of each sort on the structure and k-points of the search's rougher runs, and so leaves out what each gains by relaxing.", "The remaining notes are on the crystal's structure and ground state.", "In its magnetic order, a distortion strains the crystal by up to 0.9% and shifts atoms by up to 0.03 Å, which is averaged out in the structure that is given."]}}